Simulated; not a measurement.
{"formula": "Fe3Pd12Al", "space_group": "P4/mmm", "property": "Bader charges", "method": {"name": "r²SCAN, with Bader's analysis of the density", "program": "our DFT code", "known_error": "In our tests on over 100 crystals, our DFT code's and VASP's mean charges of an element differed by 0.01 e in the median, and by about 0.3 e at most, in perchlorates, where our DFT code's match a calculation with all the electrons."}, "notes": ["Sites are numbered by element in the order of the structure's list, and are given only where an element's atoms differ by 0.05 e or more.", "A Bader charge is not an oxidation state: in a salt it's usually smaller, and in an alloy it also counts how the atoms share the space.", "Our own script averages the atoms' charges, and gives any maximum of the density on a bond between two like atoms of a non-metal or metalloid to those atoms.", "Electrons between the atoms, as in an electride, count as an atom's unless the density has a maximum there.", "The remaining notes are on the crystal's structure and ground state.", "r²SCAN puts the magnetic metals Cr, Fe and Co too low in energy beside many of their compounds, so one that has been made can seem unstable, most of all where that element is among its competing phases.", "r²SCAN can give a metal moments that are too large, or that the real one lacks, and can choose the wrong order."], "values": {"mean_charges_e": {"Fe": 0.84, "Pd": -0.36, "Al": 1.74}, "charges_of_unlike_sites_e": {"Pd1": -0.28, "Pd2": -0.59, "Pd3": -0.28, "Pd4": -0.28, "Pd5": -0.43}, "mean_basin_volumes_Å3": {"Fe": 10.8, "Pd": 15.9, "Al": 7.3}}, "structure": {"cell": {"a": 3.866, "c": 15.42}, "sites": [["Fe", "1a", 0, 0, 0], ["Fe", "2g", 0, 0, 0.2513], ["Pd", "1c", 0.5, 0.5, 0], ["Pd", "1d", 0.5, 0.5, 0.5], ["Pd", "2h", 0.5, 0.5, 0.249], ["Pd", "4i", 0, 0.5, 0.1244], ["Pd", "4i", 0, 0.5, 0.3741], ["Al", "1b", 0, 0, 0.5]], "relaxed_in": "r²SCAN", "starting_structure": "a calculated one from the Alexandria database"}, "ground_state": {"method": "r²SCAN", "program": "our DFT code", "energy_above_hull_meV_per_atom": 14, "magnetic_order": "ferromagnetic"}, "run_times": {"this_property": ["Our DFT code, r²SCAN single point with Bader charges (16 atoms, 1,152 k-points, spin-polarised): 2.3 min on 16 vCPUs (Intel Xeon)."]}}